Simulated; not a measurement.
{"formula": "CdPuO4", "space_group": "Cmmm", "property": "refractive index and optical absorption", "method": {"name": "r²SCAN by independent particles, moved to HSE06's gap, without excitons, local fields, phonons or spin–orbit coupling", "program": "dft", "known_error": "We have no test on magnets, and in our tests on 54 other crystals with direct gaps over 1.2 eV, it missed the refractive index measured below the gap by 3% on average."}, "notes": ["Spin–orbit coupling, which is left out, splits a partly filled f shell, and may change the gap and this spectrum markedly.", "The onsets share the error of HSE06's gap. We have no test on such magnets, and in our tests on four magnetic dioxides of actinides HSE06 missed the measured gap by 0.3 eV on average.", "The remaining notes are on the crystal's structure and ground state.", "A partly filled 5f shell has several states in r²SCAN, and a calculation can end in one that is up to 0.1 eV per atom above the lowest, with another gap and another ranking of the magnetic orders.", "r²SCAN puts the filled 5f levels of plutonium too high and the empty ones too low, so the real gap may be much wider than r²SCAN's, as it was by 1.5 to 2 eV in our tests of three dioxides.", "r²SCAN can choose the wrong magnetic order, or give one to a crystal that really has none."], "caution": "Some of these results are doubtful; see the notes after them.", "structure": {"cell": {"a": 6.846, "b": 6.991, "c": 3.499}, "sites": [["Cd", "2a", 0, 0, 0], ["Pu", "2c", 0.5, 0, 0.5], ["O", "4h", 0.2228, 0, 0.5], ["O", "4i", 0, 0.3158, 0]], "relaxed_in": "r²SCAN", "starting_structure": "a calculated one, made by putting other elements into a structure from the Materials Project or the Crystallography Open Database and relaxing it with the learned potential PET-OMat"}, "values": {"refractive_index_at_long_wavelengths": 2.45, "electronic_permittivity": 6.0, "refractive_index_at_589_nm": 3.01, "refractive_index_at_589_nm_by_polarisation": {"along a": 2.46, "along b": 2.1, "along c": 4.1}, "birefringence_at_long_wavelengths": 0.877, "birefringence_at_589_nm": 2.006, "abbe_number": null, "onset_of_direct_absorption_at_1_per_μm_eV": 2.41, "onset_above_band_gap_eV": 0.0, "onset_of_direct_absorption_at_10_per_μm_eV": 2.41, "direct_absorption_at_589_nm_per_μm": 0, "efficiency_of_an_ideal_solar_cell_0.5_μm_thick_by_direct_absorption_percent": 14.2}, "ground_state": {"method": "r²SCAN", "program": "dft", "energy_above_hull_meV_per_atom": 0, "magnetic_order": "antiferromagnetic"}, "notes_on_the_results": {"notes": ["Every transition is moved up by 1.66 eV, which makes the least direct gap 2.41 eV, as in HSE06. That is also its band gap.", "The transition across r²SCAN's least direct gap is weak: its Kane energy 2|p|²/m is 0.39 eV, as a mean over polarisations (0.00 along a, 0.00 along b and 1.2 along c). No transition at that point up to 3.0 eV higher has a mean Kane energy of 1 eV. But absorption is strong just above that gap, so the transition across the least direct gap doesn't describe the edge.", "Some polarisation reaches 1 per μm at 2.41 eV, and at 3.22 eV all of them do, a spread of 0.80 eV. By axis, it is first reached at 2.88 eV along a, 2.46 eV along b and 2.41 eV along c.", "Up to 9 eV, the mean ε₂, smoothed by 0.1 eV, has peaks of 12 at 2.5 eV, 2.7 at 3.2 eV, 3.3 at 4.6 eV and 6.8 at 7.2 eV.", "The mean index doesn't rise from 656 nm to 486, where it is 2.79 and 1.94, so it has no Abbe number.", "Sunlight (AM1.5G) offers 7.4 mA/cm² above the band gap of 2.41 eV, of which a film 500 nm thick on a mirror, with no reflection at its front, absorbs 7.3. With only the radiative loss of a perfect absorber with that gap, a film's efficiency would be 14.2%. That is as uncertain as the absorption near the edge.", "The shift exceeds the gap that it corrects, so the strength of the absorption near the edge is uncertain. Where that absorption is strong, the index is uncertain too, even at long wavelengths. In a magnet one shift for all transitions is crude, and those within an ion's own shell, which colour many such crystals, are missing. Its magnetic order, with its orbitals, has less symmetry than the given structure, and so adds to any difference between polarisations. Domains, or warmth, would average that part out. With Pu, spin–orbit coupling could lower the edge by anything from almost nothing to about 1.2 eV, and no value from this spectrum is corrected for that. If p, d or f levels of Pu form a band edge, spin–orbit coupling mixes them, which can brighten a weak or forbidden transition, though not one that parity forbids, and can shrink the spread between polarisations. r²SCAN misplaces the f levels of Pu, so the transitions from or to them are unreliable.", "The order of its spins splits polarisations that the given structure makes alike, so the spread of the onsets is unsure, and the birefringence may owe something to that order.", "The remaining notes are on the crystal's structure and ground state.", "The ground state's moments on plutonium are the spins alone, without the orbital moments that spin–orbit coupling brings. The real moments on plutonium, and their order, may be quite different, or they may vanish.", "In its magnetic order, a distortion strains the crystal by up to 0.5% and shifts atoms by up to 0.06 Å, which is averaged out in the structure that is given."]}, "run_times": {"this_property": ["HSE06 single point with band energies, 2 runs (12 atoms, 50 k-points, bands at 8 k-points, spin-polarised): 3.7 to 5.8 min each on 16 vCPUs (AMD EPYC).", "PBEsol+U single point, 2 runs (12 atoms, 18 k-points, spin-polarised): 16 to 29 s each on 4 vCPUs (AMD EPYC).", "PBEsol+U search for the lowest filling of the orbitals (12 atoms, 18 k-points, spin-polarised, light settings): 2.5 min on 4 vCPUs (Intel Xeon Platinum 8488C).", "r²SCAN single point with independent-particle optics, 2 runs (12 atoms, 224 k-points, spin-polarised): 23 s (1 k-point for the optics, 40 empty bands) and 3.8 min (61 empty bands, k·p interpolation between the k-points) on 16 vCPUs (AMD EPYC).", "Together these used 3.9 vCPU-hours."]}}